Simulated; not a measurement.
{"material": "amorphous SiO₂/largely crystalline HfO₂ with an oxide layer of 50% Tm and 50% Zr", "family": "dipole layers between amorphous silica and largely crystalline hafnia", "design": {"dopant": "Tm", "codopant": "Zr", "share": 50}, "added_cations_1e14_per_cm2": {"Tm": 3.63, "Zr": 3.63}, "method": "Learned potentials made this structure. NEP89 quenched the two films, and PET-MAD relaxed them, and then, with every mass set to 25 u, melted the middle of the stack at 5000 K, held it at 3200 K for 4.5 ps, cooled it to 1400 K in 9 ps and then to 100 K, and relaxed it. r²SCAN in our DFT code at 500 eV (PAW, Γ point, dipole correction) then relaxed it for up to 12 steps, towards 0.12 eV/Å. Atoms tagged 0 stayed where the potentials put them, and those tagged 2 moved as one body. The undoped stacks' and crystalline oxides' values were calculated beforehand in our DFT code, with the same PAW files. A threshold shift is the vacuum step of a blank, which is the same stack with a layer of HfO₂, less this stack's. The learned potential is poor for open 4f shells, so it melted Lu in place of Tm, and only the DFT relaxation tells the two apart. There Tm is trivalent, with its 4f electrons held in the core, so their levels are left out of the gap.", "check_against_measurements": "This method missed its check: for six elements, differences between mean shifts were 0.32 V off, where 0.25 was allowed and predicting no change gives 0.44. That supports a large change's direction, and not its size. The other quantities are unchecked. No measured shift was compared for Tm. No measured shift was compared for Zr.", "limits": "There is no silicon channel, gate metal or fixed charge, and the layer was put at the interface by hand. The potentials have no explicit long-range electrostatics. PET-MAD's energies favour large dipoles more than r²SCAN's do, so it probably exaggerates differences between layers. The slab's free faces can set its gap. The melt's height is fixed by an assumed volume for each oxide, which the added thickness mostly repeats.", "note": "This is one small glass. Its step scatters from glass to glass by 0.6 to 1.2 V, depending on the layer, so only the mean of many is a prediction. A state's shares are as our DFT code divides it among the atoms, and another division would give other shares.", "caution": "Some of these results are doubtful; see the notes after them.", "zero_of_the_shifts": "The blank only adds HfO₂ to HfO₂, which should shift nothing, yet its vacuum step lies 0.26 ± 0.05 V from that of the stack with no layer, for an unknown cause. So the zero of these shifts is unsure by about that much, and those from the blank were mostly more negative than the measured ones. This layer's mean shift is negative from the blank and positive from the stack with no layer, so the calculation doesn't show which way it moves a threshold.", "threshold_shift_of_all_cells_V": {"mean": -0.135, "standard_error": 0.071, "cells": 128, "mean_from_the_stack_with_no_layer": 0.13}, "r2SCAN": {"vacuum_step_hafnia_less_silica_eV": -2.238, "slab_gap_eV": 3.986, "highest_filled_state_shares": {"O": 0.95, "Si": 0.03, "Hf": 0.0, "Tm": 0.02, "Zr": 0.01}, "lowest_empty_state_shares": {"O": 0.4, "Si": 0.0, "Hf": 0.6, "Tm": 0.0, "Zr": 0.0}, "threshold_shift_V": 0.558, "largest_force_left_eV_per_angstrom": 0.095, "dopants": {"Tm": {"effective_coordination_number": 5.32, "oxygen_bond_angstrom": 2.213, "share_of_its_oxygens_on_Si": 0.28, "share_of_its_oxygens_on_Hf": 0.67}, "Zr": {"effective_coordination_number": 4.78, "oxygen_bond_angstrom": 2.045, "share_of_its_oxygens_on_Si": 0.41, "share_of_its_oxygens_on_Hf": 0.47}}, "Si_O_Si_bridges": 42, "oxygens_on_one_Si": 12, "O_O_bonds": 0}, "structure_from_the_learned_potentials": {"cell_angstrom": [10.5, 10.5, 29.0], "elements": "O O Si O O Si O Si Si O O O Si O O O O O O O O O O Si O O O O O Si Si O Si Si O O O O Si O O O O Si Si O Si Si Si O O Si Si O Si O O O Si O O O Si O Si O O Si O O O Si O O Hf O O O Hf O Hf O O O O O O Hf O O Hf O O O O O Hf O Hf O Hf O Hf O Hf Hf O Hf Hf Hf O Hf O O Hf O O Hf O Hf O Hf O O O O O O O O Hf Hf O Hf O O O O Hf O Hf O O O O Tm O O Tm O O O Tm O O O Zr O O O Zr Zr Tm O Zr O", "tags": "1011100100000111101111000110011001011110001000101000001011010010000110101212212112111221121111211222112222122221212121221122122111121112222112121111111111111111111111", "positions_angstrom": [[7.28, 8.686, 11.345], [4.267, 9.809, 8.656], [1.543, 1.409, 11.207], [0.016, 4.456, 16.462], [0.253, 1.711, 10.291], [1.011, 0.326, 6.608], [6.202, 9.382, 6.735], [4.016, 5.388, 14.523], [4.406, 6.244, 7.077], [1.91, 1.123, 5.507], [3.037, 5.492, 7.468], [6.726, 3.792, 5.047], [10.164, 8.204, 6.496], [1.268, 6.485, 9.655], [9.021, 10.156, 10.156], [0.008, 10.047, 14.984], [8.385, 4.365, 14.916], [7.624, 4.59, 7.466], [1.894, 9.095, 10.203], [5.612, 5.539, 14.325], [1.853, 2.562, 12.292], [2.757, 0.984, 10.193], [8.337, 10.475, 7.726], [10.288, 6.881, 9.037], [7.386, 8.302, 8.774], [1.878, 3.989, 9.21], [3.284, 6.845, 14.434], [5.408, 3.419, 7.329], [9.9, 5.67, 8.031], [1.418, 9.065, 11.792], [3.584, 8.358, 13.849], [10.489, 1.35, 7.314], [3.357, 1.663, 6.034], [2.128, 5.223, 10.241], [8.288, 2.269, 6.394], [1.394, 5.022, 11.663], [3.738, 5.189, 10.553], [5.375, 3.61, 12.208], [8.276, 8.68, 10.113], [9.252, 4.658, 5.544], [2.946, 2.609, 7.314], [0.332, 9.541, 5.882], [1.114, 0.142, 12.162], [2.288, 4.052, 7.643], [7.985, 3.82, 6.075], [8.599, 2.178, 9.03], [9.932, 3.827, 15.073], [4.647, 9.438, 7.114], [2.727, 10.142, 9.23], [0.233, 6.815, 5.86], [1.908, 10.267, 7.832], [6.268, 4.406, 8.318], [8.918, 1.454, 7.632], [4.84, 5.424, 5.711], [1.726, 4.06, 12.898], [10.433, 8.205, 8.11], [0.2, 8.264, 12.486], [6.184, 4.015, 9.858], [7.622, 9.087, 7.389], [9.285, 7.377, 10.205], [4.16, 0.255, 6.261], [5.475, 5.844, 8.286], [9.184, 1.293, 10.376], [4.175, 7.852, 6.867], [10.364, 5.351, 6.499], [8.543, 8.26, 6.336], [1.026, 4.237, 6.642], [5.255, 4.706, 11.049], [5.974, 6.077, 11.548], [4.233, 2.712, 5.117], [5.136, 8.521, 13.563], [5.255, 3.833, 5.732], [7.316, 1.577, 14.526], [6.735, 0.691, 23.892], [6.906, 2.417, 19.827], [6.738, 4.19, 23.902], [1.484, 0.689, 23.893], [3.054, 5.328, 18.57], [2.78, 9.431, 23.524], [5.089, 9.44, 18.666], [6.773, 5.703, 19.759], [9.505, 2.439, 22.133], [0.552, 6.258, 18.25], [3.171, 9.405, 15.04], [5.533, 0.767, 20.285], [9.177, 7.691, 23.945], [6.783, 5.937, 21.941], [4.455, 4.164, 17.725], [5.545, 4.12, 20.28], [6.78, 9.441, 21.935], [1.84, 6.251, 19.859], [0.31, 0.577, 20.272], [2.83, 0.654, 20.158], [6.1, 7.584, 20.263], [6.784, 2.447, 21.939], [8.26, 9.517, 13.836], [1.552, 2.306, 19.799], [1.532, 5.935, 21.941], [2.782, 2.435, 23.526], [6.736, 7.692, 23.894], [6.671, 9.486, 19.867], [7.988, 1.681, 17.751], [8.031, 9.437, 23.519], [4.252, 9.433, 22.133], [0.118, 0.689, 22.419], [8.033, 2.437, 23.523], [5.026, 0.402, 16.615], [8.032, 5.938, 23.526], [2.781, 5.933, 23.528], [0.117, 7.688, 22.42], [3.925, 7.685, 23.951], [6.506, 1.656, 16.371], [3.93, 4.183, 23.953], [5.851, 7.712, 16.254], [5.366, 7.685, 22.423], [2.903, 7.889, 19.987], [4.254, 5.935, 22.14], [9.549, 7.731, 18.164], [1.484, 7.685, 23.896], [0.121, 4.188, 22.423], [3.053, 2.655, 18.48], [1.738, 9.444, 19.744], [9.177, 0.685, 23.944], [9.504, 9.439, 22.127], [3.582, 4.892, 16.027], [3.925, 0.68, 23.946], [1.534, 2.445, 21.939], [0.296, 7.825, 20.225], [0.742, 4.231, 20.185], [0.253, 9.499, 18.022], [1.458, 9.361, 16.212], [5.371, 4.187, 22.427], [8.074, 0.751, 20.176], [4.166, 0.87, 18.625], [8.87, 7.51, 16.341], [4.257, 2.438, 22.139], [1.53, 9.436, 21.937], [9.18, 4.186, 23.946], [5.366, 0.685, 22.421], [8.058, 6.841, 13.896], [9.402, 0.574, 18.71], [1.488, 4.188, 23.901], [5.576, 2.414, 18.24], [9.505, 5.938, 22.137], [8.12, 3.959, 19.764], [1.761, 6.002, 16.489], [2.725, 7.813, 17.108], [8.461, 6.237, 18.818], [9.825, 4.36, 18.526], [8.228, 9.231, 18.634], [3.162, 4.411, 13.566], [0.776, 7.616, 15.483], [7.214, 6.194, 15.902], [0.058, 2.277, 18.45], [8.713, 1.604, 11.902], [2.779, 8.57, 12.502], [9.084, 0.802, 13.774], [5.67, 3.325, 15.825], [2.639, 10.263, 17.773], [9.952, 2.231, 14.914], [4.464, 8.829, 16.828], [6.597, 7.512, 12.717], [6.602, 3.557, 13.856], [0.549, 4.372, 13.973], [9.636, 8.142, 14.26], [6.038, 5.375, 17.88]]}, "structure_after_r2SCAN": {"cell_angstrom": [10.5, 10.5, 29.0], "elements": "O O Si O O Si O Si Si O O O Si O O O O O O O O O O Si O O O O O Si Si O Si Si O O O O Si O O O O Si Si O Si Si Si O O Si Si O Si O O O Si O O O Si O Si O O Si O O O Si O O Hf O O O Hf O Hf O O O O O O Hf O O Hf O O O O O Hf O Hf O Hf O Hf O Hf Hf O Hf Hf Hf O Hf O O Hf O O Hf O Hf O Hf O O O O O O O O Hf Hf O Hf O O O O Hf O Hf O O O O Tm O O Tm O O O Tm O O O Zr O O O Zr Zr Tm O Zr O", "tags": "1011100100000111101111000110011001011110001000101000001011010010000110101212212112111221121111211222112222122221212121221122122111121112222112121111111111111111111111", "positions_angstrom": [[7.209, 8.654, 11.276], [4.267, 9.809, 8.656], [1.511, 1.296, 11.227], [-0.015, 3.953, 16.388], [0.209, 1.687, 10.372], [1.011, 0.326, 6.608], [6.202, 9.382, 6.735], [4.19, 5.13, 14.493], [4.406, 6.244, 7.077], [1.91, 1.123, 5.507], [3.037, 5.492, 7.468], [6.726, 3.792, 5.047], [10.164, 8.204, 6.496], [1.246, 6.45, 9.7], [9.035, 10.12, 10.153], [-0.009, 9.645, 14.975], [8.443, 3.943, 14.776], [7.624, 4.59, 7.466], [1.976, 9.002, 10.173], [5.79, 5.073, 14.447], [1.882, 2.413, 12.324], [2.717, 0.922, 10.2], [8.337, 10.475, 7.726], [10.288, 6.881, 9.037], [7.386, 8.302, 8.774], [1.886, 3.972, 9.209], [3.629, 6.645, 14.316], [5.408, 3.419, 7.329], [9.9, 5.67, 8.031], [1.508, 8.923, 11.753], [3.743, 8.194, 13.786], [10.489, 1.35, 7.314], [3.357, 1.663, 6.034], [2.134, 5.19, 10.255], [8.288, 2.269, 6.394], [1.413, 4.899, 11.677], [3.748, 5.171, 10.57], [5.395, 3.516, 12.144], [8.265, 8.663, 10.1], [9.252, 4.658, 5.544], [2.946, 2.609, 7.314], [0.332, 9.541, 5.882], [1.081, -0.016, 12.134], [2.288, 4.052, 7.643], [7.985, 3.82, 6.075], [8.599, 2.178, 9.03], [9.993, 3.451, 14.926], [4.647, 9.438, 7.114], [2.736, 10.105, 9.216], [0.233, 6.815, 5.86], [1.908, 10.267, 7.832], [6.268, 4.406, 8.318], [8.918, 1.454, 7.632], [4.84, 5.424, 5.711], [1.807, 3.922, 12.879], [10.433, 8.205, 8.11], [0.318, 8.042, 12.373], [6.228, 4.076, 9.871], [7.622, 9.087, 7.389], [9.266, 7.356, 10.198], [4.16, 0.255, 6.261], [5.475, 5.844, 8.286], [9.142, 1.26, 10.374], [4.175, 7.852, 6.867], [10.364, 5.351, 6.499], [8.543, 8.26, 6.336], [1.026, 4.237, 6.642], [5.275, 4.708, 11.077], [5.939, 6.06, 11.698], [4.233, 2.712, 5.117], [5.288, 8.516, 13.591], [5.255, 3.833, 5.732], [7.443, 1.134, 14.499], [6.839, 0.152, 23.782], [6.996, 1.897, 19.718], [6.842, 3.651, 23.792], [1.588, 0.15, 23.783], [3.205, 4.735, 18.598], [2.884, 8.892, 23.414], [5.112, 8.883, 18.618], [6.832, 5.149, 19.61], [9.609, 1.9, 22.023], [0.644, 5.701, 18.143], [3.24, 9.089, 15.061], [5.632, 0.253, 20.172], [9.281, 7.152, 23.835], [6.887, 5.398, 21.831], [4.49, 3.627, 17.547], [5.652, 3.579, 20.197], [6.884, 8.902, 21.825], [1.95, 5.694, 19.739], [0.399, 0.042, 20.161], [2.922, 0.133, 20.074], [6.218, 7.039, 20.15], [6.888, 1.908, 21.829], [8.336, 9.102, 13.617], [1.639, 1.773, 19.678], [1.636, 5.396, 21.831], [2.886, 1.896, 23.416], [6.84, 7.153, 23.784], [6.733, 8.947, 19.756], [8.053, 1.191, 17.675], [8.136, 8.898, 23.409], [4.356, 8.894, 22.023], [0.222, 0.15, 22.309], [8.136, 1.898, 23.413], [5.15, -0.166, 16.588], [8.136, 5.398, 23.416], [2.885, 5.393, 23.418], [0.221, 7.148, 22.31], [4.029, 7.146, 23.841], [6.543, 1.155, 16.297], [4.034, 3.644, 23.843], [6.022, 7.285, 16.263], [5.47, 7.146, 22.313], [2.966, 7.355, 19.909], [4.358, 5.396, 22.03], [9.656, 7.206, 18.166], [1.588, 7.145, 23.786], [0.225, 3.649, 22.313], [3.103, 2.093, 18.318], [1.839, 8.923, 19.626], [9.281, 0.146, 23.834], [9.608, 8.9, 22.017], [3.632, 4.623, 15.959], [4.029, 0.14, 23.836], [1.638, 1.906, 21.83], [0.341, 7.291, 20.105], [0.824, 3.69, 20.092], [0.329, 8.986, 17.94], [1.506, 8.906, 16.124], [5.475, 3.648, 22.317], [8.169, 0.234, 20.091], [4.252, 0.349, 18.535], [9.201, 7.086, 16.255], [4.361, 1.898, 22.029], [1.634, 8.897, 21.827], [9.284, 3.647, 23.837], [5.47, 0.146, 22.311], [8.155, 6.529, 13.879], [9.47, 0.05, 18.622], [1.592, 3.648, 23.791], [5.644, 1.91, 18.144], [9.609, 5.399, 22.027], [8.196, 3.476, 19.703], [1.672, 5.539, 16.227], [2.705, 7.294, 17.01], [8.434, 5.67, 18.445], [9.891, 3.82, 18.438], [8.308, 8.691, 18.569], [3.249, 4.255, 13.513], [1.013, 7.225, 15.124], [7.43, 5.79, 15.914], [0.133, 1.744, 18.352], [8.607, 1.49, 11.902], [2.883, 8.488, 12.488], [9.139, 0.436, 13.635], [5.574, 2.736, 15.701], [2.717, 9.729, 17.714], [10.142, 1.896, 14.597], [4.494, 8.276, 16.777], [6.771, 7.513, 12.763], [6.626, 3.143, 13.756], [0.682, 4.233, 14.037], [9.773, 7.758, 14.133], [6.075, 4.799, 17.761]]}, "notes_on_the_results": {"known_limit": "Where our DFT code holds a lanthanide's 4f shell in the core, it uses pslibrary's PAW files with an added f projector. That projector was set by agreement with VASP, so a repeat in VASP isn't wholly independent. "}, "run_times": ["melt and quench of 2 cells with the learned potential PET-MAD, 64 runs (166 atoms): 2,627 to 6,850 s each on 4 vCPUs (AMD EPYC, Intel Xeon).", "r²SCAN relaxation in our DFT code, 128 runs (166 atoms): 137 to 1,995 s each on 16 vCPUs (AMD EPYC, Intel Xeon).", "HSE06 single point in our DFT code, 4 runs (166 atoms): 693 to 1,357 s each on 16 vCPUs (AMD EPYC, Intel Xeon)."]}